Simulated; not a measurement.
{"formula": "ZrSeS", "space_group": "P3m1", "property": "an insulator's band gap by Slater's half-occupation idea, a semilocal stand-in for GW", "method": {"name": "the DFT-1/2 method, starting from the crystal as relaxed in r²SCAN+rVV10", "program": "VASP 6.6.1; Quantum ESPRESSO 7.5 for the free atoms' tabulated potentials", "run_in": "PBEsol-1/2", "in_general": "Ferreira, Marques and Teles's method (2008) adds to PBEsol the change in an atom's potential on losing half an electron, cut off to give the widest gap. It is self-consistent, without spin–orbit coupling. Against Tran and Blaha's measured gaps (2017), ours average 0.3 eV too wide for 32 semiconductors (at worst 1.0), and too narrow for five wide-gap oxides (0.5), seven wide-gap halides (1.0), and copper(I) oxide and halides (0.9). Quantum ESPRESSO's atomic code gives that change in the potential, and VASP the levels. Our own scripts trim the change, add it to the PAW data, choose the shells and radii, and find the band edges.", "caveats": ["Its base functional and its rule for d shells were kept here partly because the alternatives overshot measured gaps further, and this crystal may have been among those compared.", "Real crystals have S and Se mixed at random. This is an ordered model, with S on one side of each layer and Se on the other."]}, "values": {"band_gap_in_PBEsol-1/2_in_eV": 1.76, "excess_of_the_least_direct_gap_over_the_band_gap_in_PBEsol-1/2_in_eV": 0.64}, "structure": {"cell": {"a": 3.731, "c": 6.029}, "sites": [["Zr", "1a", 0, 0, 0], ["Se", "1b", "1/3", "2/3", 0.2686], ["S", "1c", "2/3", "1/3", 0.7697]], "relaxed_in": "r²SCAN+rVV10", "starting_structure": "a calculated one from the Materials Project"}, "notes_on_the_results": {"notes": ["Band gap in PBEsol-1/2, by VASP, on the structure that r²SCAN+rVV10 gave: 1.76 eV, indirect, from a point near k = (0.06, 0, 0) to L. The least direct gap is 2.40 eV, at Γ. Here k is in the reciprocal axes of the conventional cell.", "In plain PBEsol, the valence top's projection on the atoms' orbitals is 60% Se p and 36% S p. Half an electron was taken from each of Se 4p and S 3p.", "The radii were scanned on a coarser k-mesh, where plain PBEsol gives a gap of 0.53 eV. Each shell was scanned with the other kept shells corrected. With Se 4p's potential cut off at 1.73, 2.02 and 2.36 Å, the gap is 1.63, 1.76 and 1.61 eV, against 0.87 without it, so 2.01 Å was taken, at the peak of a curve through those. With S 3p's potential cut off at 1.48, 1.74 and 2.03 Å, the gap is 1.68, 1.76 and 1.67 eV, against 1.26 without it, so 1.73 Å was taken, at the peak of a curve through those.", "With the correction, the projection is 60% Se p and 35% S p at the valence top, and 76% Zr d and 10% S p at the conduction bottom.", "Band gap in r²SCAN+rVV10 itself, by our DFT code in the ground state: 0.91 eV, indirect, from Γ to L."]}, "run_times": {"this_calculation": ["VASP, PBEsol-1/2 ground state and band-edge search, with the coarser runs that choose the correction (3 atoms, 288 k-points): 95 s on 16 vCPUs (Intel Xeon)."]}}